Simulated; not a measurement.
{"formula": "W2IrB2", "space_group": "Immm", "property": "Bader charges", "method": {"name": "r²SCAN, with Bader's analysis of the density", "program": "our DFT code", "known_error": "In our tests on over 100 crystals, our DFT code's and VASP's mean charges of an element differed by 0.01 e in the median, and by about 0.3 e at most, in perchlorates, where our DFT code's match a calculation with all the electrons."}, "notes": ["A Bader charge is not an oxidation state: in a salt it's usually smaller, and in an alloy it also counts how the atoms share the space.", "Our own script averages the atoms' charges, and gives any maximum of the density on a bond between two like atoms of a non-metal or metalloid to those atoms.", "Electrons between the atoms, as in an electride, count as an atom's unless the density has a maximum there.", "The values leave out spin–orbit coupling."], "structure": {"cell": {"a": 3.243, "b": 4.734, "c": 7.361}, "sites": [["W", "4i", 0, 0, 0.3057], ["Ir", "2b", 0, 0.5, 0.5], ["B", "4g", 0, 0.3118, 0]], "relaxed_in": "r²SCAN", "starting_structure": "a calculated one from the Alexandria database"}, "values": {"mean_charges_e": {"W": 1.02, "Ir": -1.0, "B": -0.52}, "mean_basin_volumes_Å3": {"W": 12.9, "Ir": 15.8, "B": 7.5}}, "ground_state": {"method": "r²SCAN", "program": "our DFT code", "energy_above_hull_meV_per_atom": 56, "magnetic_order": "none"}, "run_times": {"this_property": ["Our DFT code, r²SCAN single point with Bader charges (5 atoms, 1,600 k-points): 22 s on 4 vCPUs (AMD EPYC)."]}}